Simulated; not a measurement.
{"formula": "V5MoFe2", "space_group": "I4/mmm", "property": "magnetic moments under pressure", "method": {"name": "r²SCAN, from cells of slightly less and more volume with the shape and atoms relaxed, at 0 K", "program": "dft", "known_error": "In our tests of r²SCAN on three strongly magnetic metals, the net moment's fall with pressure was within 12% of the measured one in two of them, but three times too small in YFe₂, and in 29 crystals whose d ln m/d ln V was 1 or more, another meta-GGA found no magnetic order in half, and typically differed by a factor of two in the rest."}, "notes": ["The remaining notes are on the crystal's structure and ground state.", "r²SCAN puts the magnetic metals Cr, Fe and Co too low in energy beside many of their compounds, so one that has been made can seem unstable, most of all where that element is among its competing phases.", "r²SCAN can give a metal moments that are too large, or that the real one lacks, and can choose the wrong order."], "structure": {"cell": {"a": 5.921, "c": 5.99}, "sites": [["V", "2a", 0, 0, 0], ["V", "8f", 0.25, 0.25, 0.25], ["Mo", "2b", 0, 0, 0.5], ["Fe", "4c", 0, 0.5, 0]], "relaxed_in": "r²SCAN", "starting_structure": "a calculated one from the Alexandria database"}, "values": {"log_moment_slope_with_log_volume": 3.79, "hydrostatic_bulk_modulus_GPa": 150}, "ground_state": {"method": "r²SCAN", "program": "dft", "energy_above_hull_meV_per_atom": 24, "magnetic_order": "ferrimagnetic"}, "notes_on_the_results": {"notes": ["With 2% less and more volume (steps of 0.02 in ln V), and the shape and atoms relaxed, in the same magnetic order, the pressure changes by +3.15 and −2.84 GPa, which is a bulk modulus of 150 GPa. Each 1% of volume changes a by 0.33% and c by 0.34%.", "The integral of the spin density's size, which is 1.33 μB per atom, changes by −7.66% when squeezed and by +7.52% when stretched, so d ln m/d ln V is 3.79. The net moment changes by +0.017 and −0.025 μB per formula unit."]}, "run_times": {"this_property": ["r²SCAN relaxation in a fixed cell, 5 runs (8 atoms, 864 k-points, spin-polarised, 1 step): 11 to 16 s each on 16 vCPUs (AMD EPYC), summing to 62 s."]}}